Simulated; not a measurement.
{"property": "formation energy and charge levels of a defect in a 2D semiconductor or insulator", "host": "monolayer GaSe (GaSe type)", "formula": "GaSe", "defect": "an adatom of Mo", "symbol": "Mo_ad", "series": ["Adatoms on monolayer GaSe, with what is put in changing", "Monolayers with Mo as an adatom, with the host changing"], "method": "Plane-wave PAW DFT in our DFT code, on a free-standing monolayer that repeats only in its plane, with no symmetry and no vibrations. r²SCAN+rVV10 made 121 rough relaxations in a cell of 48 sites at one k-point, from different sites, remade bonds, random moves and net spins, and from the lowest neutral shapes among 120 relaxations in a learned potential. The search had no starts from the learned potential PET-MAD. In 3,051 other cases its starts gave a neutral form over 0.1 eV (4% of a typical gap) below the other first starts' in 1.0%, and such a form of another defect in 2.4%. That test covered only neutral states. r²SCAN+rVV10 relaxed the lowest few at each charge in the main cell of 144 sites at Γ, and HSE06, which has no dispersion here, relaxed the lowest few of those, and each charge's shape at the next. r²SCAN+rVV10 also tried HSE06's lowest. rev-vdW-DF2 relaxed only r²SCAN+rVV10's lowest, or failing that HSE06's. Each of these three functionals has its own lattice, which is held. Forces were brought under 0.025 eV/Å. The charges from −2 to +2 were tried. The screened hybrid is a single point on HSE06's structure. It is r²SCAN with a share of exact exchange that follows the sheet's calculated screening, from 13% at short range to 100% at long range. Spin–orbit coupling is only in the values that name it, which are single points with any moment along the normal. Each listed charge's lowest state in the main cell was tested by our DFT code's search for lower electronic states. A charged cell is corrected to a lone defect by our own form of the dielectric-slab correction (after Komsa and others, Phys. Rev. X 4, 031044), with r²SCAN+rVV10's static polarisabilities and the far atoms' potentials.", "lab_check_and_known_error": "This kind missed its lab check for levels, sites and ionisation energies, and passed it for the type of doping. The levels were measured by tunnelling in Mo and W dichalcogenides on substrates, while these sheets are free, and are themselves uncertain by 0.1 to 0.35 eV. With spin–orbit shifts added, HSE06's one-electron levels missed 21 measured depths by 0.30 eV on average (14% of the gap, against a mark of 10%), mostly by being shallower, and ordered 87% of clearly different pairs rightly. Its charge transition levels missed 12 by 0.29 eV (15%), the screened hybrid's by 0.27 (14%), and both ordered only 55% rightly. HSE06 had the measured type of doping in 24 of 26 cases, and the site, shape or spin in 10 of 14, some of them measured on thicker crystals, and two hosts' ionisation energies missed by 3% on average. Before doubtful measurements were set aside those were 25 of 29, 10 of 15 and, for three hosts, 6%. No formation energy was checked against a measurement. In r²SCAN+rVV10, and mostly in Mo and W dichalcogenides, a cell about twice as large moved formation energies and levels by 0.02 eV on average (under 1% of the mean energy or gap), though a shallow carrier's can move by 0.2. In that functional VASP repeated 49 formation energies to 0.02 eV on average (0.7% of their mean size), and 99 levels to under 0.01 eV (0.3% of the gap). In 59 cases from across this kind, a search with three times the starts found an HSE06 state that was over 0.1 eV lower (4% of a typical gap) at 10 of 195 charges, by up to 0.85 eV, though at none in a Mo or W dichalcogenide.", "definitions": "A defect counts as named while its guests stay near their sites and no other atom leaves its own by most of a bond. Other defects of the same atoms, such as swaps, weren't searched in full. Charge transition levels are thermodynamic, between the lowest shapes and spins found at each charge, and include the weakly screened energy of charging a sheet in vacuum. Of the band gaps, only the screened hybrid's and G₀W₀'s have that energy too, so a level just beyond another method's edge (a negative depth) can be inside a free sheet's gap. The screened hybrid's depths can be a few tenths of an eV too large, as its gap is mostly wider than G₀W₀'s and lacks spin–orbit coupling. A substrate or a dielectric would narrow the gap, and make donors and acceptors shallower. A carrier spreads over the cell if its mean weight on the outer half of the atoms is over 60% of that on all. A charge that is only such a carrier isn't counted, and a method that doesn't hold a charge has no value for its levels. A defect that is positive at mid-gap acts as a donor, and one that is negative as an acceptor, while a neutral one may still be a deep trap. There two charges are given where a level lies within 0.1 eV, and a neutral defect's spread carrier counts as given up. The screening length is 2π times the in-plane polarisability. One-electron levels are Kohn–Sham eigenvalues above that method's valence band, aligned by the far atoms with no charge correction. They're among the ten bands on either side of the last filled one, less those that spread over the cell. Without spin or spin–orbit coupling each holds two electrons. HSE06's solid reservoirs have r²SCAN+rVV10's cells, which are scaled to its own minimum unless they hold layers, chains or molecules. In a limit that is rich in one of the host's elements, the monolayer sets the other's, and no further compound is considered. A method in which the monolayer is unstable against its elements has no such limits. Heights count from the bent sheet, and nearest atoms are in Å from the defect's middle, with z along the normal. Moments are Hirshfeld's. A small v is a vacancy.", "notes": ["Mo_ad(+2) is counted, in r²SCAN+rVV10 and the runs that start from it, with a net spin of 2 μB and another shape. There: One Mo lies 0.86 Å beyond the sheet's outer plane of atoms, in line with a site of Ga along the normal, with 1 Ga at 2.40 Å and 3 Se at 2.45 Å. Of the host's atoms, these have drawn apart: Ga–Se from 2.46 to 2.96 Å, Ga–Se from 2.46 to 2.98 Å and Ga–Se from 2.46 to 2.99 Å."], "host_values": {"lattice_constants_Å": {"HSE06": [3.776], "r²SCAN+rVV10": [3.751], "rev-vdW-DF2": [3.793]}, "bonds_in_HSE06_Å": {"Ga–Ga": [2.46], "Ga–Se": [2.47]}, "band_gap_eV": {"HSE06": 2.85, "screened hybrid": 3.74, "r²SCAN+rVV10": 2.59, "rev-vdW-DF2": 1.86, "r²SCAN+rVV10 with spin–orbit coupling": 2.57, "G₀W₀ from r²SCAN, on HSE06's structure": 3.68}, "valence_band_from_the_vacuum_eV": {"HSE06": -6.31, "screened hybrid": -6.79, "r²SCAN+rVV10": -6.08, "rev-vdW-DF2": -6.02, "r²SCAN+rVV10 with spin–orbit coupling": -6.06}, "static_screening_length_in_r²SCAN+rVV10_Å": 37.5, "carriers_trapped_by_the_perfect_sheet": {"about": "In the same cells and methods, the sheet with no defect was searched for a pair of holes or of electrons that traps itself, from joined atoms and broken bonds, and in HSE06 for a single carrier, from a few distortions. A positive depth means that they are lower trapped than in the band, and a negative one that the state is metastable. No barrier to trapping was calculated, and none of this was checked against a measurement.", "states": [{"carriers": "two electrons", "structure_in_HSE06": "One Ga lies 0.44 Å inwards and 0.91 Å sideways from a site of Ga, with 2 Ga at 2.42 and 2.65 Å and 2 Se at 2.49 Å. From it, that site's other neighbours are 1 Se at 3.48 Å. One Ga lies 0.45 Å inwards and 0.92 Å sideways from a site of Ga, with 2 Ga at 2.42 and 2.65 Å and 2 Se at 2.48 and 2.50 Å. From it, that site's other neighbours are 1 Se at 3.50 Å. Those two sites are 4.51 Å apart.", "transition": "(0/-2)", "below_the_conduction_band_eV": {"HSE06": -0.55, "screened hybrid": -0.11, "r²SCAN+rVV10": -0.57}}, {"carriers": "a hole", "structure_in_HSE06": "No bond is made or broken. The largest moment is 0.08 μB, on Se.", "transition": "(+1/0)", "above_the_valence_band_eV": {"HSE06": -0.27, "screened hybrid": 0.17}}, {"carriers": "two holes", "structure_in_HSE06": "Of the host's atoms, these have drawn apart: Ga–Ga from 2.46 to 4.26 Å.", "transition": "(+2/0)", "above_the_valence_band_eV": {"HSE06": -0.57, "screened hybrid": -0.21, "r²SCAN+rVV10": -0.91}}]}, "formation_energy_eV_per_formula_unit": {"HSE06": -1.42, "r²SCAN+rVV10": -1.26, "rev-vdW-DF2": -1.06}}, "formation_energy_when_neutral_eV": {"caution": "Some of these results are doubtful; see the notes after them.", "from bcc Mo": {"HSE06": 4.03, "r²SCAN+rVV10": 4.25, "rev-vdW-DF2": 4.16}, "notes_on_the_results": {"caution": ["In HSE06 the neutral adatom has moved one of the sheet's atoms 1.3 Å off its site, so this isn't a plain adatom's value."]}}, "energy_released_as_the_free_neutral_atom_joins_the_sheet_eV": {"HSE06": 1.23, "r²SCAN+rVV10": 1.74, "rev-vdW-DF2": 2.6}, "charge_with_the_Fermi_level_at_mid_gap": {"HSE06": "0", "screened hybrid": "0", "r²SCAN+rVV10": "0", "rev-vdW-DF2": "0"}, "charges_stable_within_the_gap": {"HSE06": [1, 0, -1], "screened hybrid": [1, 0, -1]}, "charge_transition_levels": [{"transition": "(+2/+1)", "from_the_vacuum_eV": {"HSE06": -6.69, "screened hybrid": -6.8, "r²SCAN+rVV10": -6.58, "rev-vdW-DF2": -5.89, "r²SCAN+rVV10 with spin–orbit coupling": -6.56}, "above_the_valence_band_eV": {"HSE06": -0.38, "screened hybrid": 0.0, "r²SCAN+rVV10": -0.5, "rev-vdW-DF2": 0.12, "r²SCAN+rVV10 with spin–orbit coupling": -0.51}, "below_the_conduction_band_eV": {"HSE06": 3.23, "screened hybrid": 3.74, "r²SCAN+rVV10": 3.09, "rev-vdW-DF2": 1.74, "r²SCAN+rVV10 with spin–orbit coupling": 3.08}, "notes_on_the_results": {"caution": ["In HSE06 and the screened hybrid the perfect sheet's own level for trapped holes is deeper than this one or within 0.2 eV of it, so in this step the defect holds them little better, if at all. At the charge +2, r²SCAN+rVV10 has another shape or spin than HSE06, and rev-vdW-DF2 starts from that."]}}, {"transition": "(+1/0)", "caution": "Some of these results are doubtful; see the notes after them.", "from_the_vacuum_eV": {"HSE06": -5.35, "screened hybrid": -5.41, "r²SCAN+rVV10": -5.71, "rev-vdW-DF2": -6.42, "r²SCAN+rVV10 with spin–orbit coupling": -5.72}, "above_the_valence_band_eV": {"HSE06": 0.96, "screened hybrid": 1.39, "r²SCAN+rVV10": 0.37, "rev-vdW-DF2": -0.4, "r²SCAN+rVV10 with spin–orbit coupling": 0.34}, "below_the_conduction_band_eV": {"HSE06": 1.89, "screened hybrid": 2.35, "r²SCAN+rVV10": 2.22, "rev-vdW-DF2": 2.27, "r²SCAN+rVV10 with spin–orbit coupling": 2.23}, "notes_on_the_results": {"caution": ["In HSE06 the neutral adatom has moved one of the sheet's atoms 1.3 Å off its site, so this level may join two forms."]}}, {"transition": "(0/-1)", "caution": "Some of these results are doubtful; see the notes after them.", "from_the_vacuum_eV": {"HSE06": -3.97, "screened hybrid": -3.94, "r²SCAN+rVV10": -4.03, "rev-vdW-DF2": -4.45, "r²SCAN+rVV10 with spin–orbit coupling": -4.03}, "above_the_valence_band_eV": {"HSE06": 2.34, "screened hybrid": 2.86, "r²SCAN+rVV10": 2.05, "rev-vdW-DF2": 1.57, "r²SCAN+rVV10 with spin–orbit coupling": 2.02}, "below_the_conduction_band_eV": {"HSE06": 0.5, "screened hybrid": 0.88, "r²SCAN+rVV10": 0.54, "rev-vdW-DF2": 0.29, "r²SCAN+rVV10 with spin–orbit coupling": 0.54}, "notes_on_the_results": {"caution": ["In HSE06 the neutral adatom has moved one of the sheet's atoms 1.3 Å off its site, so this level may join two forms."]}}, {"transition": "(-1/-2)", "caution": "Some of these results are doubtful; see the notes after them.", "from_the_vacuum_eV": {"HSE06": -2.94, "screened hybrid": -2.98, "r²SCAN+rVV10": -2.94, "rev-vdW-DF2": -3.17, "r²SCAN+rVV10 with spin–orbit coupling": -2.94}, "above_the_valence_band_eV": {"HSE06": 3.37, "screened hybrid": 3.81, "r²SCAN+rVV10": 3.14, "rev-vdW-DF2": 2.85, "r²SCAN+rVV10 with spin–orbit coupling": 3.12}, "below_the_conduction_band_eV": {"HSE06": -0.52, "screened hybrid": -0.07, "r²SCAN+rVV10": -0.55, "rev-vdW-DF2": -0.99, "r²SCAN+rVV10 with spin–orbit coupling": -0.55}, "notes_on_the_results": {"caution": ["In HSE06 and the screened hybrid the perfect sheet's own level for trapped electrons is deeper than this one or within 0.2 eV of it, so in this step the defect holds them little better, if at all. At the charge -2 the same atoms were 0.2 eV lower as another defect, in r²SCAN+rVV10's rough search, though against the neutral state the counted one then gained most of that in the main cell."]}}], "agreement_of_the_methods": "HSE06, r²SCAN+rVV10 and rev-vdW-DF2 agree on the sign of the formation energy from the elements, and span 0.22 eV, or 5% of the largest. HSE06, screened hybrid, r²SCAN+rVV10 and rev-vdW-DF2 agree on its charge at mid-gap. From the vacuum, the 4 functionals' (+2/+1) levels span 0.91 eV, or 32% of HSE06's gap. From the vacuum, the 4 functionals' (+1/0) levels span 1.07 eV, or 38% of HSE06's gap. From the vacuum, the 4 functionals' (0/-1) levels span 0.51 eV, or 18% of HSE06's gap. From the vacuum, the 4 functionals' (-1/-2) levels span 0.23 eV, or 8% of HSE06's gap.", "states": [{"charge": 2, "method": "HSE06", "net_spin_μB": 4, "structure": "One Mo lies 1.47 Å beyond the sheet's outer plane of atoms, in a hollow, with 3 Se at 2.54 (×2) and 2.76 Å.", "largest_moments_μB": ["Mo 3.61", "Se 0.08", "Se 0.05", "Se 0.05"], "Bader_charges_e": ["Mo +1.02"], "one_electron_levels_in_the_gap_eV": {"HSE06": ["1.00: up, empty, 58% on Mo, 25% on Se, 17% on Ga", "2.21: up, empty, 41% on Mo, 31% on Ga, 27% on Se", "2.74: up, empty, 60% on Ga, 38% on Se", "2.81: up, empty, 56% on Ga, 42% on Se", "2.23: down, empty, 53% on Mo, 26% on Ga, 21% on Se", "2.41: down, empty, 53% on Mo, 24% on Ga, 23% on Se", "2.56: down, empty, 52% on Mo, 24% on Ga, 24% on Se", "2.60: down, empty, 53% on Mo, 24% on Se, 23% on Ga", "2.66: down, empty, 42% on Ga, 41% on Se, 17% on Mo", "2.71: down, empty, 40% on Ga, 33% on Se, 27% on Mo", "2.80: down, empty, 53% on Ga, 36% on Se, 12% on Mo", "2.84: down, empty, 50% on Ga, 38% on Se, 13% on Mo"], "r²SCAN+rVV10 with spin–orbit coupling": ["0.91 (×2): empty", "1.08: empty", "1.13: empty", "1.51: empty", "1.58: empty", "2.00 (×3): empty", "2.03: empty", "2.23: empty", "2.34 (×2): empty", "2.40: empty", "2.52 (×3): empty", "2.55: empty"]}, "charge_correction_eV": 3.13, "nearest_atoms": ["Mo 0.00 0.00 3.77", "Se 1.70 1.12 2.24", "Se -0.12 -2.04 2.24", "Se -2.03 1.17 2.31", "Ga 1.88 -1.09 1.05", "Ga -2.12 -1.02 1.10", "Ga -0.19 2.34 1.10"], "next_states_found": [{"higher_by_eV": {"HSE06": 0.17}, "net_spin_μB": 2, "structure": "One Mo lies 0.91 Å beyond the sheet's outer plane of atoms, in line with a site of Ga along the normal, with 1 Ga at 2.41 Å and 3 Se at 2.46 Å. Of the host's atoms, these have drawn apart: Ga–Se from 2.47 to 2.92 Å and Ga–Se from 2.47 to 2.93 Å."}, {"higher_by_eV": {"HSE06": 0.37}, "net_spin_μB": 2, "structure": "One Mo lies 0.78 Å beyond the sheet's outer plane of atoms, in a hollow, with 3 Se at 2.44 (×2) and 2.50 Å and 1 Ga at 2.53 Å. Of the host's atoms, these have drawn apart: Ga–Se from 2.47 to 3.01 Å, Ga–Se from 2.47 to 3.02 Å and Ga–Se from 2.47 to 3.33 Å."}]}, {"charge": 1, "method": "HSE06", "net_spin_μB": 5, "structure": "One Mo lies 1.74 Å beyond the sheet's outer plane of atoms, in a hollow, with 3 Se at 2.79 Å.", "largest_moments_μB": ["Mo 4.48", "Se 0.08", "Se 0.08", "Se 0.08"], "Bader_charges_e": ["Mo +0.73"], "one_electron_levels_in_the_gap_eV": {"HSE06": ["0.36 (×2): up, filled, 60% on Mo, 24% on Se, 15% on Ga", "2.34: up, empty, 43% on Mo, 29% on Ga, 28% on Se"], "r²SCAN+rVV10 with spin–orbit coupling": ["0.00: filled", "0.05: filled", "0.57 (×2): filled", "1.85: empty", "2.47: empty", "2.51 (×3): empty"]}, "charge_correction_eV": 0.82, "nearest_atoms": ["Mo 0.00 0.00 4.06", "Se 1.87 1.08 2.30", "Se 0.00 -2.16 2.30", "Se -1.87 1.08 2.30", "Ga 1.93 -1.12 1.13", "Ga 0.00 2.23 1.13", "Ga -1.94 -1.12 1.13"], "next_states_found": [{"higher_by_eV": {"HSE06": 0.03}, "net_spin_μB": 5, "structure": "One Mo lies 1.74 Å beyond the sheet's outer plane of atoms, in line with a site of Ga along the normal, with 3 Se at 2.80 Å and 1 Ga at 3.03 Å."}, {"higher_by_eV": {"HSE06": 0.37}, "net_spin_μB": 3, "structure": "One Mo lies 0.80 Å beyond the sheet's outer plane of atoms, in line with a site of Ga along the normal, with 1 Ga at 2.41 Å and 3 Se at 2.50 and 2.54 (×2) Å. Of the host's atoms, these have drawn apart: Ga–Se from 2.47 to 3.55 Å."}]}, {"charge": 0, "method": "HSE06", "net_spin_μB": 2, "structure": "One Se lies 1.16 Å outwards and 0.68 Å sideways from a site of Se, with 1 Mo at 2.34 Å and 1 Ga at 2.47 Å. From it, that site's other neighbours are 2 Ga at 3.51 Å. One Mo lies 0.40 Å beyond the sheet's outer plane of atoms, in a hollow, with 3 Se at 2.34 and 2.67 (×2) Å and 2 Ga at 2.50 Å.", "largest_moments_μB": ["Mo 1.80", "Se 0.07", "Se 0.07"], "Bader_charges_e": ["Se -0.66", "Mo +0.67"], "one_electron_levels_in_the_gap_eV": {"HSE06": ["0.13: up, filled, 46% on Se, 35% on Ga, 18% on Mo", "0.23: up, filled, 44% on Se, 39% on Mo, 18% on Ga", "0.31: up, filled, 45% on Mo, 37% on Se, 18% on Ga", "2.54: up, empty, 44% on Mo, 37% on Se, 19% on Ga", "0.19: down, filled, 36% on Mo, 32% on Ga, 32% on Se", "0.38: down, filled, 43% on Ga, 39% on Se, 18% on Mo", "2.55: down, empty, 38% on Mo, 35% on Ga, 27% on Se"], "r²SCAN+rVV10 with spin–orbit coupling": ["0.00 (×2): filled", "0.12: filled", "0.16: filled", "0.33: filled", "0.43: filled", "0.51: filled", "1.96: empty", "2.04: empty", "2.38: empty", "2.44: empty", "2.49: empty", "2.52: empty"]}, "nearest_atoms": ["Se -0.83 0.48 3.61", "Mo 1.07 -0.62 2.80", "Ga -2.09 1.21 1.61", "Ga 1.58 1.21 1.17", "Ga -0.26 -1.97 1.17", "Se 3.65 0.01 2.53", "Se 1.81 -3.16 2.52", "Ga 3.64 -2.10 1.25", "Se -4.15 0.11 2.45", "Se -2.17 3.54 2.45", "Se 1.66 3.38 2.39", "Se -2.10 -3.13 2.38"], "next_states_found": [{"higher_by_eV": {"HSE06": 0.28}, "net_spin_μB": 0, "structure": "One Mo lies 0.33 Å beyond the sheet's outer plane of atoms, in a hollow, with 3 Se at 2.44 Å and 3 Ga at 2.54 Å. Of the host's atoms, these have drawn apart: Ga–Se from 2.47 to 2.92 Å (×2)."}, {"higher_by_eV": {"HSE06": 0.89}, "net_spin_μB": 6, "structure": "One Mo lies 2.09 Å beyond the sheet's outer plane of atoms, in a hollow, with 3 Se at 2.99 Å."}]}, {"charge": -1, "method": "HSE06", "net_spin_μB": 1, "structure": "One Mo lies 0.31 Å beyond the sheet's outer plane of atoms, in a hollow, with 3 Se at 2.38 and 2.60 (×2) Å and 3 Ga at 2.47 (×2) and 2.67 Å. Of the host's atoms, these have drawn apart: Ga–Se from 2.47 to 3.26 Å (×2).", "largest_moments_μB": ["Mo 0.95", "Se 0.06", "Se 0.06"], "Bader_charges_e": ["Mo +0.52"], "one_electron_levels_in_the_gap_eV": {"HSE06": ["0.05 (×2): up, filled, 64% on Se, 36% on Ga", "0.22: up, filled, 40% on Se, 32% on Mo, 28% on Ga", "0.41: up, filled, 38% on Se, 36% on Ga, 26% on Mo", "0.76: up, filled, 43% on Mo, 32% on Se, 25% on Ga", "1.12: up, filled, 42% on Mo, 42% on Se, 16% on Ga", "2.79: up, empty, 34% on Se, 33% on Ga, 33% on Mo", "0.05 (×2): down, filled, 64% on Se, 36% on Ga", "0.42: down, filled, 38% on Se, 31% on Ga, 31% on Mo", "0.64: down, filled, 42% on Ga, 39% on Se, 19% on Mo", "1.11: down, filled, 36% on Mo, 36% on Se, 28% on Ga"], "r²SCAN+rVV10 with spin–orbit coupling": ["0.04 (×4): filled", "0.28: filled", "0.38: filled", "0.43: filled", "0.60: filled", "0.76: filled", "1.03: filled", "1.30: filled", "2.21: empty", "2.46 (×2): empty", "2.53: empty", "2.56: empty"]}, "charge_correction_eV": 0.73, "nearest_atoms": ["Mo 0.00 0.00 2.78", "Se 0.00 -2.31 3.36", "Ga 1.75 -0.66 1.16", "Ga -1.75 -0.66 1.16", "Se 2.00 1.66 2.85", "Se -2.00 1.66 2.85", "Ga 0.00 2.21 1.27"], "next_states_found": [{"higher_by_eV": {"HSE06": 0.17}, "net_spin_μB": 3, "structure": "One Se lies 1.02 Å outwards and 0.65 Å sideways from a site of Se, with 1 Ga at 2.38 Å and 1 Mo at 2.46 Å. From it, that site's other neighbours are 2 Ga at 3.33 Å. One Mo lies 0.35 Å beyond the sheet's outer plane of atoms, in a hollow, with 3 Se at 2.46 and 2.65 (×2) Å and 3 Ga at 2.48 (×2) and 3.12 Å."}]}, {"charge": -2, "method": "HSE06", "net_spin_μB": 2, "structure": "One Mo lies 0.31 Å beyond the sheet's outer plane of atoms, in a hollow, with 3 Ga at 2.50 Å and 3 Se at 2.54 (×2) and 2.58 Å. Of the host's atoms, these have drawn apart: Ga–Se from 2.47 to 3.14 Å and Ga–Se from 2.47 to 3.22 Å. The sheet bends by 0.2 Å across the cell.", "largest_moments_μB": ["Mo 1.69", "Se 0.07", "Se 0.07", "Se 0.05"], "Bader_charges_e": ["Mo +0.50"], "one_electron_levels_in_the_gap_eV": {"HSE06": ["0.10 (×2): up, filled, 64% on Se, 36% on Ga", "0.49: up, filled, 38% on Se, 34% on Mo, 28% on Ga", "0.67: up, filled, 38% on Se, 37% on Mo, 25% on Ga", "0.87: up, filled, 34% on Mo, 33% on Ga, 33% on Se", "1.70: up, filled, 44% on Se, 38% on Mo, 19% on Ga", "1.75: up, filled, 44% on Mo, 36% on Se, 20% on Ga", "0.11 (×2): down, filled, 64% on Se, 36% on Ga", "0.96: down, filled, 41% on Se, 36% on Ga, 23% on Mo", "1.15: down, filled, 40% on Ga, 40% on Se, 20% on Mo", "1.28: down, filled, 42% on Se, 31% on Ga, 27% on Mo"], "r²SCAN+rVV10 with spin–orbit coupling": ["0.09 (×4): filled", "0.57: filled", "0.70: filled", "0.83: filled", "0.88: filled", "1.04: filled", "1.14: filled", "1.82: filled", "1.86: filled", "2.55: empty"]}, "charge_correction_eV": 2.95, "nearest_atoms": ["Mo 0.00 0.00 2.82", "Ga -1.76 -0.94 1.32", "Ga 1.72 -0.93 1.26", "Ga 0.01 1.95 1.25", "Se 2.18 1.31 2.93", "Se -0.30 -2.50 3.21", "Se -2.33 1.07 3.15"]}], "lowest_neutral_shapes_of_the_search": [{"method": "r²SCAN+rVV10, roughly, in the small cell", "above_the_lowest_eV": 0.0, "net_spin_μB": 2, "structure": "One Se lies 1.21 Å outwards and 0.69 Å sideways from a site of Se, with 1 Mo at 2.34 Å and 1 Ga at 2.47 Å. From it, that site's other neighbours are 2 Ga at 3.55 Å. One Mo lies 0.37 Å beyond the sheet's outer plane of atoms, in a hollow, with 3 Se at 2.34, 2.65 and 2.67 Å and 2 Ga at 2.50 Å."}, {"method": "r²SCAN+rVV10, roughly, in the small cell", "above_the_lowest_eV": 0.17, "net_spin_μB": 0, "structure": "One Mo lies 0.32 Å beyond the sheet's outer plane of atoms, in a hollow, with 3 Se at 2.44 (×2) and 2.46 Å and 3 Ga at 2.52 and 2.55 (×2) Å. Of the host's atoms, these have drawn apart: Ga–Se from 2.46 to 2.92 Å (×2), Ga–Se from 2.46 to 2.95 Å and Ga–Se from 2.46 to 2.97 Å."}, {"method": "r²SCAN+rVV10, roughly, in the small cell", "above_the_lowest_eV": 0.62, "net_spin_μB": 4, "structure": "One Mo lies 0.28 Å beyond the sheet's outer plane of atoms, in a hollow, with 3 Ga at 2.46, 2.80 and 2.83 Å and 3 Se at 2.50 (×2) and 2.71 Å. Of the host's atoms, these have drawn apart: Ga–Se from 2.46 to 3.25 Å (×2)."}, {"method": "r²SCAN+rVV10, roughly, in the small cell", "above_the_lowest_eV": 0.76, "net_spin_μB": 2, "structure": "One Mo lies 0.47 Å beyond the sheet's outer plane of atoms, in line with a site of Ga along the normal, with 1 Ga at 2.35 Å and 3 Se at 2.50 Å. Of the host's atoms, these have drawn apart: Ga–Se from 2.46 to 3.33 Å, Ga–Se from 2.46 to 3.35 Å and Ga–Se from 2.46 to 3.65 Å."}], "run_times": ["r²SCAN+rVV10 single point in our DFT code (48 atoms): 17 s on 4 vCPUs (AMD EPYC).", "r²SCAN+rVV10 rough relaxations of the search, up to eight in turn, in our DFT code, 22 runs (49 atoms): 125 to 11,054 s each on 4 vCPUs (AMD EPYC 9755).", "relaxations with a learned potential, and not DFT (49 atoms): 6 s on one shared H100.", "r²SCAN+rVV10 single point in our DFT code, 7 runs (144 to 145 atoms): 64 to 366 s each on 16 vCPUs (AMD EPYC, AMD EPYC 9755).", "r²SCAN+rVV10 relaxation in our DFT code, 15 runs (145 atoms): 211 to 659 s each on 16 vCPUs (AMD EPYC 9755).", "HSE06 single point in our DFT code (144 atoms): 14 s on one H200.", "HSE06 relaxation in our DFT code, 20 runs (145 atoms): 15 to 63 s each on one H100.", "HSE06 search for a lower electronic state in our DFT code, 7 runs (145 atoms): 44 to 62 s each on one H100.", "r²SCAN+rVV10 search for a lower electronic state in our DFT code, 8 runs (145 atoms): 625 to 1,085 s each on 16 vCPUs (AMD EPYC 9755).", "screened hybrid single point in our DFT code (144 atoms): 48 s on one H200.", "screened hybrid single point with a search for a lower electronic state in our DFT code, 5 runs (145 atoms): 158 to 192 s each on one H100.", "rev-vdW-DF2 single point in our DFT code (144 atoms): 47 s on 16 vCPUs (AMD EPYC).", "rev-vdW-DF2 relaxation with a search for a lower electronic state in our DFT code, 5 runs (145 atoms): 527 to 864 s each on 16 vCPUs (AMD EPYC 9755).", "r²SCAN+rVV10 spin–orbit single point in our DFT code (144 atoms): 16 s on one H200.", "r²SCAN+rVV10 spin–orbit single point with a search for a lower electronic state in our DFT code, 5 runs (145 atoms): 48 to 68 s each on one H100."]}